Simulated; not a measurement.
{"material": "amorphous Ho₀.₇Ga₀.₃O₁.₅ on 4H-SiC", "family": "amorphous insulators on GaN and silicon carbide", "design": {"channel": "4H-SiC", "host": "Ho", "guest": "Ga", "share": 0.3, "nitrogen": 0}, "what": "one cell of amorphous Ho₀.₇Ga₀.₃O₁.₅", "formula": "Ga12Ho28O60", "method": "Quenched from the melt with the learned potential PET-MAD, which also gave the vibrations, and relaxed with its cell in r²SCAN (our DFT code). The gap with vibrations is from one snapshot, so its difference from the gap at rest is noisy. A gap is at Γ. It passes over one filled level for every 20 anions, and up to as many empty ones that are spread over fewer than ten atoms. The optical permittivity is from r²SCAN in VASP.", "check_against_measurements": {"summary": "Barriers for holes were compared with 18 photoemission values from three groups, mostly of simple oxides on GaN. A change of insulator within one group's values was 0.63 eV off, against 1.03 eV for predicting no change, but among the metal oxides alone it was hardly better than predicting no change. Barriers for electrons failed the same check (1.6 eV off, no better than no change), and oxynitrides, the interface's own dipole and the other properties are unchecked.", "properties": {"barrier for holes": {"bar": "missed, with an error in a change of 0.63 eV, where 0.5 was allowed and predicting no change gives 1.03", "least_change_taken_as_resolved": "0.65 eV"}}, "failed": {"barrier for electrons": "an error in a change of 1.63 eV, against a bar of 0.50 and 1.60 for predicting no change"}}, "known_limit": "Against 12 measured cases on GaN and SiC, ten of this method's conduction edges were within about 0.8 eV, as often high as low. MgO's was about 3 eV too low, and that of an oxide of Al and Ti 1.5 eV too high. So a change in the barrier for electrons between insulators was no better than predicting none. Where our DFT code holds a lanthanide's 4f shell in the core, it uses pslibrary's PAW files with an added f projector. That projector was set by agreement with VASP, so a repeat in VASP isn't wholly independent.", "caveats": ["The learned potential treated Ho as Y. DFT has Ho with its 4f shell in the core, so the edges leave out any 4f levels.", "By our own rule, a cell is partly crystallised if its cations' strongest Bragg peak is over half a perfect crystal's. Glassy ones have 0.15 to 0.4 of it, and some lie between.", "The hybrid's gaps of these glasses can miss those of real films by about 2 eV either way. Silica's is 9.9 eV against a measured 8.9 (Afanas'ev and Stesmans, 2000), and MgO's barriers on GaN are 2.3 eV for holes and 0.1 for electrons, against a measured 1.2 and 2.8 (Supardan and colleagues, 2019)."], "quench_ps": 13.8, "partly_crystallised": false, "density_g_cm3": 7.456, "optical_permittivity_zz": 3.603, "gap_ev": {"r2scan": 3.609, "hse06": 4.636, "dielectric_dependent_pbe0": 5.627, "dielectric_dependent_pbe0_with_vibrations": 5.395}, "cations": {"Ga": {"anions_around": 4.25, "median_bond_angstrom": 1.861}, "Ho": {"anions_around": 6.0, "median_bond_angstrom": 2.261}}, "largest_force_left_ev_angstrom": 0.031, "structure_from_learned_potential": {"lattice_angstrom": [[11.371, 0.0, 0.0], [0.0, 11.371, 0.0], [0.0, 0.0, 11.371]], "sites_fractional": [["O", 0.0265, 0.9775, 0.9131], ["Ga", 0.4623, 0.2399, 0.5451], ["Ho", 0.4309, 0.6718, 0.4668], ["Ga", 0.1338, 0.5168, 0.1814], ["O", 0.8038, 0.574, 0.5221], ["O", 0.982, 0.9246, 0.6703], ["O", 0.7669, 0.5867, 0.2712], ["Ga", 0.1555, 0.9815, 0.0096], ["Ga", 0.8366, 0.3468, 0.8634], ["Ho", 0.3754, 0.5068, 0.7502], ["O", 0.1808, 0.3974, 0.2813], ["O", 0.4092, 0.9851, 0.0242], ["Ho", 0.3935, 0.7879, 0.9687], ["Ho", 0.7861, 0.4562, 0.133], ["O", 0.7696, 0.318, 0.7179], ["O", 0.621, 0.8771, 0.6175], ["O", 0.3267, 0.829, 0.4242], ["O", 0.5532, 0.5421, 0.0851], ["Ho", 0.2247, 0.7601, 0.2546], ["O", 0.5689, 0.1626, 0.6606], ["Ho", 0.0082, 0.9851, 0.2775], ["Ga", 0.1906, 0.8751, 0.5084], ["O", 0.5979, 0.2997, 0.471], ["O", 0.7823, 0.0448, 0.6778], ["O", 0.2375, 0.8829, 0.9005], ["Ho", 0.0846, 0.8223, 0.7868], ["O", 0.4183, 0.3627, 0.9019], ["Ho", 0.5409, 0.2238, 0.2781], ["O", 0.7745, 0.636, 0.9831], ["Ho", 0.7181, 0.9383, 0.2941], ["O", 0.3877, 0.2941, 0.3918], ["O", 0.9563, 0.3915, 0.1884], ["Ho", 0.6904, 0.4569, 0.4076], ["O", 0.1338, 0.9976, 0.4249], ["O", 0.6026, 0.0554, 0.1706], ["O", 0.3113, 0.1187, 0.797], ["O", 0.1076, 0.743, 0.4509], ["Ho", 0.5828, 0.6797, 0.2256], ["O", 0.6986, 0.8133, 0.1487], ["O", 0.3624, 0.1062, 0.5351], ["O", 0.0129, 0.6933, 0.9113], ["Ho", 0.058, 0.2573, 0.083], ["Ho", 0.9076, 0.4457, 0.619], ["O", 0.7944, 0.7285, 0.7428], ["Ho", 0.3766, 0.4558, 0.0681], ["O", 0.5935, 0.159, 0.911], ["Ga", 0.3195, 0.9628, 0.7721], ["O", 0.7358, 0.9442, 0.9244], ["O", 0.5786, 0.5262, 0.7919], ["Ga", 0.2705, 0.4012, 0.4161], ["O", 0.8718, 0.858, 0.3959], ["O", 0.5331, 0.5563, 0.3657], ["Ho", 0.0126, 0.3282, 0.3666], ["O", 0.3124, 0.6071, 0.9117], ["O", 0.461, 0.8865, 0.7968], ["O", 0.2319, 0.8847, 0.6615], ["O", 0.8505, 0.0388, 0.1876], ["O", 0.1962, 0.1372, 0.0308], ["O", 0.4182, 0.8008, 0.1689], ["Ho", 0.7334, 0.188, 0.5534], ["O", 0.4195, 0.2801, 0.1374], ["O", 0.5708, 0.816, 0.3711], ["O", 0.894, 0.2233, 0.9548], ["O", 0.0269, 0.2307, 0.7071], ["O", 0.0997, 0.6417, 0.6923], ["Ho", 0.3883, 0.1722, 0.9784], ["Ho", 0.6114, 0.0151, 0.7768], ["Ho", 0.5901, 0.7251, 0.7323], ["Ho", 0.9189, 0.6593, 0.3741], ["O", 0.4397, 0.6585, 0.6471], ["Ga", 0.4601, 0.9637, 0.1734], ["Ho", 0.8204, 0.8675, 0.5975], ["O", 0.2831, 0.5963, 0.1792], ["Ga", 0.6272, 0.5545, 0.9425], ["O", 0.7115, 0.4007, 0.9538], ["Ga", 0.7148, 0.7993, 0.9931], ["O", 0.1418, 0.908, 0.1572], ["O", 0.4102, 0.0467, 0.3031], ["Ga", 0.136, 0.6069, 0.5417], ["Ho", 0.4921, 0.9624, 0.4775], ["O", 0.0272, 0.5062, 0.4718], ["Ho", 0.1249, 0.5372, 0.8755], ["O", 0.0526, 0.6457, 0.2319], ["O", 0.2003, 0.4237, 0.7486], ["O", 0.8525, 0.3247, 0.4764], ["O", 0.5782, 0.7308, 0.9286], ["O", 0.0704, 0.1689, 0.263], ["O", 0.6478, 0.0656, 0.4227], ["Ho", 0.2528, 0.1399, 0.369], ["O", 0.1712, 0.2862, 0.4878], ["O", 0.4135, 0.3448, 0.6554], ["O", 0.2793, 0.5448, 0.4889], ["Ho", 0.9434, 0.0842, 0.7809], ["Ho", 0.2145, 0.2495, 0.6798], ["Ga", 0.8744, 0.6418, 0.8528], ["O", 0.9235, 0.4824, 0.824], ["Ho", 0.5753, 0.3159, 0.7936], ["O", 0.1514, 0.429, 0.0397], ["O", 0.6902, 0.3398, 0.2409], ["Ho", 0.7396, 0.0994, 0.0411]]}, "structure_after_r2scan": {"lattice_angstrom": [[11.389, -0.106, -0.222], [-0.106, 11.014, 0.041], [-0.222, 0.041, 11.395]], "sites_fractional": [["O", 0.0311, 0.9792, 0.9054], ["Ga", 0.4593, 0.2446, 0.5415], ["Ho", 0.4449, 0.6776, 0.4728], ["Ga", 0.1244, 0.5125, 0.1747], ["O", 0.8236, 0.5788, 0.5261], ["O", 0.9711, 0.9249, 0.668], ["O", 0.7708, 0.5901, 0.2761], ["Ga", 0.1587, 0.9776, 0.0086], ["Ga", 0.8315, 0.3485, 0.8664], ["Ho", 0.3712, 0.5024, 0.7562], ["O", 0.1799, 0.3888, 0.2728], ["O", 0.4076, 0.9826, 0.0268], ["Ho", 0.3917, 0.783, 0.9768], ["Ho", 0.7886, 0.4597, 0.1399], ["O", 0.7639, 0.3164, 0.7206], ["O", 0.6083, 0.8695, 0.6155], ["O", 0.3345, 0.8324, 0.428], ["O", 0.5503, 0.5377, 0.0907], ["Ho", 0.2262, 0.7551, 0.259], ["O", 0.5648, 0.1585, 0.6575], ["Ho", 0.0089, 0.9754, 0.2742], ["Ga", 0.2004, 0.8815, 0.5056], ["O", 0.5984, 0.3071, 0.477], ["O", 0.7749, 0.0388, 0.6802], ["O", 0.2375, 0.8774, 0.9002], ["Ho", 0.0832, 0.8241, 0.7793], ["O", 0.418, 0.3638, 0.902], ["Ho", 0.5428, 0.2288, 0.2814], ["O", 0.7767, 0.6361, 0.9871], ["Ho", 0.7213, 0.9458, 0.2964], ["O", 0.3898, 0.3011, 0.3876], ["O", 0.9595, 0.3932, 0.1854], ["Ho", 0.7023, 0.461, 0.4143], ["O", 0.1383, 0.002, 0.4184], ["O", 0.6039, 0.0619, 0.1723], ["O", 0.3068, 0.1217, 0.7966], ["O", 0.1115, 0.7474, 0.4471], ["Ho", 0.5842, 0.6794, 0.2306], ["O", 0.7002, 0.8151, 0.1548], ["O", 0.3595, 0.1054, 0.527], ["O", 0.0155, 0.6945, 0.9064], ["Ho", 0.0552, 0.2502, 0.0815], ["Ho", 0.9305, 0.4347, 0.6226], ["O", 0.7829, 0.7311, 0.7489], ["Ho", 0.3711, 0.4562, 0.0673], ["O", 0.5876, 0.1571, 0.9086], ["Ga", 0.3206, 0.9612, 0.776], ["O", 0.7343, 0.9483, 0.9298], ["O", 0.5766, 0.5238, 0.798], ["Ga", 0.2709, 0.407, 0.4081], ["O", 0.8731, 0.8604, 0.3972], ["O", 0.5425, 0.5585, 0.3746], ["Ho", 0.0115, 0.3227, 0.3644], ["O", 0.3104, 0.6031, 0.9116], ["O", 0.4606, 0.8837, 0.8035], ["O", 0.2283, 0.8872, 0.6618], ["O", 0.8521, 0.043, 0.1868], ["O", 0.1997, 0.1389, 0.0331], ["O", 0.4196, 0.7958, 0.1741], ["Ho", 0.7321, 0.1905, 0.5585], ["O", 0.4202, 0.28, 0.1378], ["O", 0.5752, 0.8226, 0.369], ["O", 0.8943, 0.218, 0.9506], ["O", 0.019, 0.2368, 0.6913], ["O", 0.0971, 0.6399, 0.686], ["Ho", 0.388, 0.1726, 0.9782], ["Ho", 0.6112, 0.013, 0.7773], ["Ho", 0.5807, 0.7257, 0.7447], ["Ho", 0.9261, 0.6627, 0.3794], ["O", 0.4356, 0.6523, 0.651], ["Ga", 0.4624, 0.9636, 0.1769], ["Ho", 0.8089, 0.8587, 0.5967], ["O", 0.2758, 0.5959, 0.1695], ["Ga", 0.624, 0.5499, 0.9508], ["O", 0.7123, 0.3952, 0.9619], ["Ga", 0.7151, 0.8, 0.0007], ["O", 0.1438, 0.9045, 0.1575], ["O", 0.4133, 0.0511, 0.3013], ["Ga", 0.1438, 0.608, 0.5388], ["Ho", 0.4943, 0.9689, 0.4751], ["O", 0.0357, 0.4992, 0.4692], ["Ho", 0.1239, 0.5365, 0.8706], ["O", 0.053, 0.6449, 0.2351], ["O", 0.1933, 0.4228, 0.7389], ["O", 0.8563, 0.3222, 0.4781], ["O", 0.5743, 0.7285, 0.9394], ["O", 0.0682, 0.1639, 0.2584], ["O", 0.6506, 0.0716, 0.4223], ["Ho", 0.2541, 0.1448, 0.3546], ["O", 0.1746, 0.2849, 0.4798], ["O", 0.4071, 0.3427, 0.6554], ["O", 0.2829, 0.5582, 0.4715], ["Ho", 0.9385, 0.0864, 0.778], ["Ho", 0.2112, 0.2453, 0.6694], ["Ga", 0.8711, 0.6432, 0.8552], ["O", 0.9227, 0.4824, 0.8233], ["Ho", 0.5706, 0.3134, 0.7905], ["O", 0.1432, 0.425, 0.032], ["O", 0.6972, 0.3412, 0.249], ["Ho", 0.7359, 0.1063, 0.0427]]}, "run_times": ["r²SCAN and HSE06 on the channel's crystal in our DFT code (8 atoms): 8 s on 16 vCPUs (Intel Xeon).", "melt, quench and vibrations of the glass with PET-MAD, 6 runs (100 atoms): 2,254 to 2,942 s each on 4 vCPUs (AMD EPYC).", "r²SCAN relaxation of the glass in our DFT code, 6 runs (100 atoms): 134 to 312 s each on 16 vCPUs (AMD EPYC, Intel Xeon).", "levels of the glass in our DFT code, once with HSE06 and twice with dielectric-dependent PBE0, 6 runs (100 atoms): 242 to 301 s each on 16 vCPUs (AMD EPYC).", "melt and quench of the insulator on the channel with PET-MAD, 10 runs (280 atoms): 813 to 2,110 s each on 16 vCPUs (AMD EPYC, Intel Xeon).", "r²SCAN relaxation of the stack in our DFT code, 10 runs (376 atoms): 216 to 503 s each on 16 vCPUs (AMD EPYC, Intel Xeon)."]}